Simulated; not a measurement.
{"formula": "BaScMgBi2", "space_group": "I-4m2", "property": "relaxed structure and formation energy", "method": {"name": "r²SCAN+rVV10", "program": "dft"}, "notes": ["A learned potential took the relaxation's first steps, and DFT finished it. No distortion of lower symmetry was looked for, except any that an order of spins or orbitals brings, so the crystal may be unstable against one.", "The hull is built from a list of measured and predicted phases of these elements, in the same method. Most of those were relaxed by a learned potential and then loosely by DFT, which in a few left the potential's cell as it was.", "In our tests the cohesive energies of 22 transition metals missed by 0.4 eV per atom on average, and a compound carries its elements' errors in proportion.", "Without spin–orbit coupling, which lowers free atoms of Tl, Pb, Bi and Po, the cohesive energy is too high.", "The states at the Fermi level are averaged over about 0.1 eV.", "Our list of phases has no other structure of this formula, so none was compared."], "caution": "Some of these results are doubtful; see the notes after them.", "structure": {"cell": {"a": 4.642, "c": 14.833}, "sites": [["Ba", "2a", 0, 0, 0], ["Sc", "2c", 0, 0.5, 0.25], ["Mg", "2d", 0, 0.5, 0.75], ["Bi", "4e", 0, 0, 0.3738]], "relaxed_in": "r²SCAN+rVV10", "before_relaxation": {"source": "a calculated one from the Alexandria database", "space_group": "I-4m2", "cell": {"a": 4.698, "c": 14.898}, "sites": [["Ba", "2a", 0, 0, 0], ["Sc", "2c", 0, 0.5, 0.25], ["Mg", "2d", 0, 0.5, 0.75], ["Bi", "4e", 0, 0, 0.3746]]}}, "values": {"formation_energy_eV_per_atom": -0.792, "energy_above_hull_meV_per_atom": 67, "cohesive_energy_eV_per_atom": 3.46, "band_gap_eV": 0.0, "states_at_fermi_level_per_eV_per_atom": 0.49, "unenhanced_sommerfeld_coefficient_mJ_per_K2_per_mol_of_atoms": 1.15, "density_g_per_cm3": 6.49, "volume_Å3_per_atom": 31.97, "magnetic_order": "antiferromagnetic", "kind_of_order_is_decided_in_this_method": false, "net_moment_μB_per_formula_unit": 0.0, "formation_energy_with_spin_orbit_eV_per_atom": -0.77, "band_gap_with_spin_orbit_eV": 0.0, "states_at_fermi_level_with_spin_orbit_per_eV_per_atom": 0.49, "dimensions_of_bonding": 3, "is_polar": false, "nearest_neighbours_Å": {"Mg–Bi": 2.96, "Sc–Bi": 2.96, "Ba–Bi": 3.78}, "neighbours": {"Ba": "8 Bi at 3.78 Å [cube]", "Sc": "4 Bi at 2.96 Å and 4 Mg at 3.28 Å", "Mg": "4 Bi at 2.96 Å and 4 Sc at 3.28 Å", "Bi": "2 Sc at 2.96 Å, 2 Mg at 2.96 Å, 1 Bi at 3.74 Å and 4 Ba at 3.78 Å"}, "lowest_mixture_of_other_formulas": [{"formula": "Ba2MgBi2", "space_group": "Ibam", "share_of_atoms": 0.333, "formation_energy_eV_per_atom": -1.025, "structure_is_by_analogy": true}, {"formula": "BaMg2Bi2", "space_group": "P-3m1", "share_of_atoms": 0.333, "formation_energy_eV_per_atom": -0.792, "structure_is_from": "the Materials Project"}, {"formula": "Sc5Bi3", "space_group": "Pnma", "share_of_atoms": 0.267, "formation_energy_eV_per_atom": -0.734, "structure_is_from": "the Materials Project"}, {"formula": "ScBi", "space_group": "P6_3/mmc", "share_of_atoms": 0.067, "formation_energy_eV_per_atom": -0.864, "structure_is_from": "our own calculations"}], "energy_above_that_mixture_meV_per_atom": 67}, "notes_on_the_results": {"notes": ["The values with spin–orbit coupling rest on a further run, with no atom moved and the spins started along c. All the others leave it out. In our tests on four compounds of Pb, formation energies lay 0.12 eV per atom below measured enthalpies on average without the coupling, and 0.03 below with it. The coupling's change in the states at the Fermi level is only rough, above all near a band's edge, since its tetrahedra aren't corrected for the bands' curvature.", "The formation energy is relative to bcc Ba, hcp Sc (ferromagnetic in r²SCAN+rVV10, unlike the real metal; the moments lower that metal by about 40 meV per Sc atom), hcp Mg and rhombohedral Bi.", "The magnetic order is undecided, since the lowest states are too close to rank with confidence. DFT often gives a metal weak moments that the real one lacks, so this one's may not be real.", "In its magnetic order, a distortion shifts atoms by up to 0.05 Å, which is averaged out in the structure that is given."], "on_the_method": {"known_error": "On compounds with a large volume per atom in our tests, it missed measured formation enthalpies by 0.06 eV per atom and volumes by 1.7% on average. Its competing phases and elements may have used any of our builds. Put on one zero, their energies agreed within 0.13 meV per atom in nine of ten, but about one magnetic run in fifty ended in another state."}}, "run_times": {"relaxation_and_ground_state": ["The learned potential PET-MAD, first guess at the structure, which DFT may not use (5 atoms): 12 s on 4 vCPUs (AMD EPYC).", "r²SCAN+rVV10 single point, 8 runs: from 6 s (5 atoms, 243 k-points, light settings) to 21 s (5 atoms, 576 k-points, spin-polarised) on 4 vCPUs, summing to 94 s.", "r²SCAN+rVV10 single point, 5 runs (spin-polarised): from 6 s (10 atoms, 128 k-points, light settings) to 86 s (20 atoms, 128 k-points, light settings) on 16 vCPUs, summing to 2.7 min.", "r²SCAN+rVV10 relaxation, 4 runs (spin-polarised): from 16 s (5 atoms, 243 k-points, 5 steps) to 2.5 min (20 atoms, 144 k-points, 2 steps) on 16 vCPUs, summing to 5.2 min.", "r²SCAN+rVV10 single point with band energies (20 atoms, 144 k-points, bands at 131 k-points, spin-polarised): 5.4 min on 16 vCPUs (Intel Xeon).", "r²SCAN+rVV10 single point with density of states (20 atoms, 48 k-points, 384-point k-mesh for the density of states, spin-polarised): 2.2 min on 16 vCPUs (Intel Xeon).", "r²SCAN+rVV10+SOC single point with density of states (20 atoms, 48 k-points, 384-point k-mesh for the density of states): 4.8 min on 16 vCPUs (AMD EPYC).", "Together these used 5.5 vCPU-hours."]}}